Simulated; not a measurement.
{"formula": "BaSrMnTe3", "space_group": "Pnma", "property": "effective masses", "method": {"name": "r²SCAN+rVV10 without spin–orbit coupling or phonons, as the bare bands' conductivity masses, averaged over each edge's carriers at 300 K", "program": "The DFT code and BoltzTraP2 26.3.1", "known_error": "We have no test on magnets, whose masses depend strongly on the functional."}, "notes": ["A carrier's mass is the harmonic mean over directions.", "The distance to the next band is the least at one k-point, among the states within 0.1 eV of the edge.", "Spin–orbit coupling on its heavy atoms can change the masses markedly.", "The moments are held in their order, which a real crystal may have lost at 300 K. Another order, even of nearly the same energy, can halve or double a heavy mass.", "The remaining notes are on the crystal's structure and ground state.", "Without a U, the gap in r²SCAN+rVV10 of a compound with moments on an open d shell can be several times too narrow.", "With spin–orbit coupling a gap in r²SCAN+rVV10 is usually too narrow, so it needn't be nearer the real one than the gap without.", "r²SCAN+rVV10 can choose the wrong magnetic order, or give one to a crystal that really has none."], "caution": "The crystal's structure or ground state is in some doubt; see the notes after the results.", "values": {"electron_mass_mₑ": 0.62, "electron_masses_by_direction_mₑ": {"along b": 0.42, "along a": 0.74, "along c": 0.9}, "electron_density_of_states_mass_mₑ": 0.6, "effective_density_of_conduction_states_at_300_K_per_cm3": 1.2e+19, "distance_to_the_next_conduction_band_of_its_spin_eV": 0.07, "hole_mass_mₑ": 2.3, "hole_masses_by_direction_mₑ": {"along c": 1.7, "along a": 2.1, "along b": 3.8}, "hole_density_of_states_mass_mₑ": 2.1, "effective_density_of_valence_states_at_300_K_per_cm3": 7.5e+19, "distance_to_the_next_valence_band_of_its_spin_eV": 0.0}, "structure": {"cell": {"a": 9.677, "b": 4.698, "c": 18.251}, "sites": [["Ba", "4c", 0.0791, 0.25, 0.2078], ["Sr", "4c", 0.2573, 0.25, 0.9592], ["Mn", "4c", 0.1286, 0.25, 0.6338], ["Te", "4c", 0.0043, 0.25, 0.4015], ["Te", "4c", 0.1887, 0.25, 0.7791], ["Te", "4c", 0.3746, 0.25, 0.5632]], "relaxed_in": "r²SCAN+rVV10", "starting_structure": "a calculated one from the Open Quantum Materials Database"}, "ground_state": {"method": "r²SCAN+rVV10", "program": "dft", "energy_above_hull_meV_per_atom": 23, "magnetic_order": "antiferromagnetic"}, "notes_on_the_results": {"notes": ["The magnetic cell is twice as large as the crystal's primitive cell. That folds the bands, so the next band can be the same one, brought from another wavevector.", "The remaining notes are on the crystal's structure and ground state.", "The ground state's band edges weren't searched for again with spin–orbit coupling, so its gap with that may be too wide."]}, "run_times": {"this_property": ["r²SCAN+rVV10 single point with band energies, 9 runs (48 atoms, 24 k-points, spin-polarised): from 2.0 min (bands at 15 k-points) to 19 min (bands at 160 k-points) on 16 vCPUs (Intel Xeon), summing to 1.8 h.", "BoltzTraP2, band interpolation and Boltzmann transport (48 atoms, 26 bands, 490 irreducible k-points): 8 s on 4 vCPUs (Intel Xeon).", "Together these used 29 vCPU-hours."]}}